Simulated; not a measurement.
{"formula": "LiCl", "space_group": "Fm-3m", "property": "the gap and the moments in a hybrid functional", "method": {"name": "a hybrid functional, starting from the crystal as relaxed in r²SCAN", "program": "dft", "settings": {"hybrid": "B3LYP"}, "run_in": "B3LYP", "as_run": ["The DFT code calculated the crystal as relaxed in r²SCAN, with no atom moved, in B3LYP, which has 20% exact exchange at every range, with parameters fitted to molecules."], "in_general": "Bands and any moments are made self-consistent in the hybrid from the ground state's magnetic order, with atoms held and without spin–orbit coupling. The less a crystal screens, the more exact exchange it needs. In our tests against 125 nonmagnetic solids' measured gaps, HSE06 was mostly nearer where PBE0 gave under 5 eV, which averaged 0.5 too wide. PBE0 was nearer above. Beyond 6.5 eV both fell short. The DFT code gives the levels and the moments, and our own scripts find the band edges among them."}, "notes": ["The DFT code calculated the crystal as relaxed in r²SCAN, with no atom moved, in B3LYP, which has 20% exact exchange at every range, with parameters fitted to molecules."], "structure": {"cell": {"a": 5.113}, "sites": [["Li", "4a", 0, 0, 0], ["Cl", "4b", 0.5, 0.5, 0.5]], "relaxed_in": "r²SCAN", "starting_structure": "a measured one from the Crystallography Open Database"}, "values": {"band_gap_by_B3LYP_in_eV": 8.21}, "notes_on_the_results": {"notes": ["Band gap (B3LYP): 8.21 eV, direct, at Γ. The valence bands are as high at a point near k = (0.1, 0.1, 0), to within 0.01 eV. r²SCAN's own gap is 7.29 eV, and direct. Here k is in the reciprocal axes of the conventional cell."]}, "run_times": {"this_calculation": ["B3LYP single point with band energies (2 atoms, 5×5×5 k-mesh, bands at 2 k-points): 7 s on 16 vCPUs (Intel Xeon)."]}}